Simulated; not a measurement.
{"formula": "Cu4P", "space_group": "I-42m", "property": "optical response and colour of a metal", "method": {"name": "r²SCAN", "program": "dft", "known_error": "In our tests on 21 metals, its reflectance near 633 nm missed the measured one by 4 percentage points in the median, but by 19 to 28 in copper, TiN and AuAl₂, and in an earlier test by 38 in VN."}, "notes": ["The spectrum is that of independent particles, without local fields or spin–orbit coupling. The free electrons' damping isn't calculated, but taken as 0.1 eV. The transitions between bands are smeared by 0.1 eV, and their lifetimes, which would smooth peaks and dips, are left out.", "A reflectance is a flat surface's at normal incidence, and the colour is that of its mirror reflection in daylight. They and ε are means over polarisations. The film is free-standing and has that mean ε, and the sunlight is AM1.5G. The sphere is far smaller than the wavelength, and a value for a range is a mean over photon energy. The dip is the lowest clear local minimum from 390 to 750 nm, and its place is only rough.", "r²SCAN puts the filled d bands of Cu too high, so any transitions from them begin too low, in a true metal by some tenths of an eV.", "The lowest plasmon is taken as the first energy at which ε₁ rises through zero with an ε₂ under 2, or under 5 if that zero is sharp. The strongest peak of energy loss can lie far higher. Over 8 eV ε₁ often grazes zero, so the plasmon can be many eV wide, and another zero could have counted. Its energy hasn't been tested against measurement."], "structure": {"cell": {"a": 4.787, "c": 5.604}, "sites": [["Cu", "8i", 0.1897, 0.1897, 0.3398], ["P", "2a", 0, 0, 0]], "relaxed_in": "r²SCAN", "starting_structure": "a calculated one from the Alexandria database"}, "values": {"unscreened_plasma_energy_of_free_electrons_eV": 4.53, "least_unscreened_plasma_energy_over_polarisations_eV": 3.32, "polarisation_of_plasmon_and_onset": "along c", "lowest_plasmon_eV": 16.46, "interband_onset_eV": 0.31, "reflectance_percent": {"450 nm": 54, "550 nm": 56, "633 nm": 51, "650 nm": 50}, "permittivity_at_633_nm": {"ε1": 8.5, "ε2": 21}, "dip_in_reflectance": {"wavelength_nm": 700, "reflectance_percent": 49}, "interband_ε2": {"0.5 eV": 11, "0.75 eV": 16, "1 eV": 23, "1.25 eV": 25, "1.5 eV": 19, "2 eV": 21, "3 eV": 17, "5 eV": 5.3}, "colour_CIELAB": {"L*": 79, "a*": -5, "b*": 0, "C*": 5}, "sunlight_absorbed_by_an_opaque_piece_percent": 45, "daylight_through_a_10_nm_film_percent": 19, "width_of_hyperbolic_range_eV": 0.01, "absorption_of_a_small_sphere_in_water_um2_per_um3": {"400 to 700 nm": 12, "700 to 1350 nm": 4.8}, "mean_interband_ε2_from_800_to_2500_nm": 20}, "ground_state": {"method": "r²SCAN", "program": "dft", "energy_above_hull_meV_per_atom": 86, "magnetic_order": "none"}, "notes_on_the_results": {"notes": ["The free electrons' plasma energy is 4.53 eV (3.3 across c and 6.3 along c). The plasmon is given for light polarised along c, where the crystal conducts best. That polarisation's ε₁ first rises through zero at 1.79 eV, but with an ε₂ of 18 that is too damped to count as a plasmon. The lowest zero that is sharp, or has little loss, is the plasmon at 16.46 eV.", "Up to 8 eV, the mean ε₂ of the transitions between bands has local peaks of 26 at 1.2 eV and 25 at 2.2 eV. For light polarised along c, the ε₂ of the transitions between bands first reaches 1 at 0.31 eV. A clear window, in which it stays under 1 just above the plasmon, is looked for only where the plasmon lies under 5 eV.", "At 633 nm, depending on the polarisation, it reflects 49% across c and 55% along c, a contrast of 6 points.", "The absorption of a small sphere of it in water has no strong, clear peak between 0.5 and 5 eV, but rises to 85 μm² per μm³ by 5 eV. The sphere's plasmon needs ε₁ near −3.5 and a small ε₂.", "From 0.59 eV to 1.78 eV, ε₁ is negative for one polarisation and positive for another, and that is the widest of several such stretches. But to count as hyperbolic it has to be larger in size than ε₂ in both, and no such range is 0.05 eV wide. Within that stretch it comes nearest at 0.76 eV, where ε is 13 + 12i across c and −39 + 38i along c."]}, "run_times": {"this_property": ["r²SCAN single point with independent-particle optics (5 atoms, 10×10×10 k-mesh, 63 bands, k·p interpolation between the k-points): 55 s on 4 vCPUs (AMD EPYC)."]}}